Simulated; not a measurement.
{"formula": "NaSmSe2", "space_group": "R-3m", "property": "point defect", "of": {"defect": "Br on Se's site"}, "method": {"name": "HSE06 supercell at one k-point, with the atoms held where r²SCAN+rVV10 left them after a search in PBEsol, and corrected for its size", "program": "VASP 6.6.1, with our DFT code for the band gap and the permittivities, and pydefect 0.10.1 for the correction"}, "notes": ["Charges from +1 to −1 were calculated, in a supercell of 48 atoms whose images lie 11.1 Å apart. There, at one mean-value k-point, away from Γ, VASP relaxed ten defect structures with PBEsol, and then, with r²SCAN+rVV10, the best at each charge that the defect held. A relaxation stops, often at its first step in the second functional, once it is predicted to gain under 4 meV more in the first or 8 meV in the second, and that gain is counted. One that runs out of steps may have up to 50 meV left. The size correction (after Kumagai and Oba) uses a static permittivity of 9.2 to 16.2 by axis.", "Only the nearest neighbours are listed, so longer bonds may be left out.", "The remaining notes are on the crystal's structure and ground state.", "Sm is calculated as trivalent, with its 4f electrons held in the core, so their moment and levels are left out. Its PAW file is pslibrary's, regenerated with an added f projector that was set by agreement with VASP.", "Sm's empty 4f level may really lie below the conduction band, and narrow the gap.", "The gap in r²SCAN+rVV10 is usually too narrow, unless a real 4f level lies inside it."], "caution": "Some of these results are doubtful; see the notes after them.", "values": {"host_band_gap_eV": 2.54, "stable_charges": [1, 0], "transition_levels": [{"charges": "+1/0", "above_valence_band_eV": 2.5, "below_conduction_band_eV": 0.04, "kind": "shallow donor"}]}, "structure": {"cell": {"a": 4.191, "c": 20.617}, "sites": [["Na", "3a", 0, 0, 0], ["Sm", "3b", 0, 0, 0.5], ["Se", "6c", 0, 0, 0.2458]], "relaxed_in": "r²SCAN+rVV10", "starting_structure": "a calculated one from the Materials Project"}, "ground_state": {"method": "r²SCAN+rVV10", "program": "our DFT code", "energy_above_hull_meV_per_atom": 0, "magnetic_order_without_4f_moments": "none"}, "notes_on_the_results": {"notes": ["VASP then ran HSE06 on two of the defect's structures and on the perfect cell, with the atoms held. Those are the states that were stable in r²SCAN or might become so, and the hybrid hasn't tested any other charge. The valence-band top is the perfect cell's highest level, moved by r²SCAN's step from its k-point to the true top, and the gap of 2.5 eV is HSE06's by our DFT code. The 4f electrons of Sm are held in the core, so any band edge, level or trapping that they would bring is left out.", "As the Fermi level rises through the gap, the defect's charge goes from +1 to 0. (+1/0) is shallow: no deeper state of its electron was found, and a hydrogen-like model with a calculated band mass of 0.47 free-electron masses binds it by roughly 0.036 eV. No negative state was found to be stable in the gap.", "Counting from the valence-band top, the study from r²SCAN+rVV10's energies, in the same gap, has (+1/0) shallow, about 0.036 eV from the conduction-band bottom by a hydrogen-like model.", "At a charge of +1, it has 3 Na at 3.10 Å and 3 Sm at 3.10 Å, where Se had 3 Sm at 2.92 Å and 3 Na at 3.02 Å.", "In HSE06 some of the charge is in a band at a charge of 0, so that state is left out.", "At a charge of −1 the extra electrons spread widely from each of the search's usual starting structures that settled in PBEsol, whose conduction band lies too low. So four distorted starting structures were relaxed again at a k-point where that band lies 0.26 eV higher. None gave a settled structure with those electrons localised in the gap. A DX centre isn't ruled out.", "These further numbers aren't settled. A state at a charge of 0 isn't counted, since some of the charge is in a band. If it is counted, then by HSE06's own states, at +1 and 0, (+1/0) lies 0.04 eV inside the conduction band. The energy of so spread an electron depends on the cell. At its one k-point, the perfect crystal's lowest empty level lies 0.26 eV above the conduction-band bottom, and the electron gains up to 0.10 eV by exchange with itself.", "A shallow level's depth isn't the hybrid's own, since the model takes its mass and permittivity from the study in r²SCAN. HSE06 often makes so wide a gap too narrow, by a few tenths of an eV or, in the widest, by over 2 eV, so levels may lie further from one edge or both than is given, and one just inside the true gap may be missed.", "The remaining notes are on the crystal's structure and ground state.", "An estimate puts this formula's other structure higher. It rests on a stored DFT result in VASP's r²SCAN+rVV10, shifted by a fit to the scale of our DFT code's r²SCAN+rVV10. Only the shift depends on a structure that a learned potential relaxed."], "on_the_method": {"known_error": "Twenty donors' levels were 0.13 eV from measured ones on average, but the eight deeper than 0.1 eV were 0.3 off and the worst 1.2."}}, "run_times": {"this_property": ["Our DFT code, r²SCAN single point, 2 runs (4 atoms): 6 s (108 k-points) and 8 s (392 k-points) on 4 vCPUs (AMD EPYC).", "Our DFT code, r²SCAN single point with band energies, 3 runs (4 atoms): from 5 s (196 k-points, bands at 4 k-points) to 9 s (108 k-points, bands at 68 k-points) on 4 vCPUs (AMD EPYC), summing to 20 s.", "Our DFT code, HSE06 single point with band energies (4 atoms, 108 k-points, bands at 1 k-point): 18 s on 16 vCPUs (AMD EPYC).", "Our DFT code, r²SCAN DFPT Γ-point phonons, permittivity and Born charges with their ground state (4 atoms, 196 k-points, 256-point k-mesh for the field's response in a reduced basis, 1,944-point k-mesh for the sum of the electric susceptibility): 4.8 min on 4 vCPUs (AMD EPYC).", "pydefect, finite-size charge corrections, 10 runs: 2 to 3 s each on 4 vCPUs (AMD EPYC), summing to 22 s.", "Its runs, timed or not, include those on the perfect crystal, and the semilocal search for the defect's structures."]}}